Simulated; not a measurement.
{"formula": "CaFe3Ti4O12", "space_group": "Im-3", "property": "lattice thermal conductivity", "of": {"temperature_K": 300}, "method": {"name": "harmonic phonons by finite displacements in r²SCAN+U", "program": "Our DFT code for the forces and phonopy 4.13 for the interpolation, with our own scripts for the force constants and sums", "known_error": "In our tests of r²SCAN, 11 of 136 crystals with a measured structure had an imaginary mode, and in 7 crystals whose lowest mode was at 20i to 73i cm⁻¹, VASP's lay within 9 cm⁻¹ of it."}, "notes": ["The remaining notes are on the crystal's structure and ground state.", "The measured crystal that matches it was made under high pressure, and may be only metastable at normal pressure.", "In our tests on oxides, the gap in r²SCAN with a U missed measured ones by 0.5 eV on average, and was about as often too wide as too narrow.", "r²SCAN+U can choose the wrong magnetic order, or give one to a crystal that really has none."], "caution": "Some of these results are doubtful; see the notes after them.", "structure": {"cell": {"a": 7.48}, "sites": [["Ca", "2a", 0, 0, 0], ["Fe", "6b", 0, 0.5, 0.5], ["Ti", "8c", 0.25, 0.25, 0.25], ["O", "24g", 0, 0.1882, 0.2986]], "relaxed_in": "r²SCAN+U (U = 2.5 eV on Fe and 1.4 eV on Ti)", "starting_structure": "a measured one from the Crystallography Open Database"}, "values": {"conductivity_W_per_m_K": null}, "ground_state": {"method": "r²SCAN+U", "program": "our DFT code", "energy_above_hull_meV_per_atom": 29, "magnetic_order": "ferromagnetic", "kind_of_order_is_decided_in_this_method": false}, "notes_on_the_results": {"notes": ["No conductivity was calculated, since the Boltzmann equation needs every phonon to be real.", "There are imaginary modes at 2 of the 3 wavevectors that were calculated. The lowest calculated mode is 39i cm⁻¹ at Γ. It has 77% of its kinetic energy on Fe and 18% on O. Fe moves furthest. So the crystal would distort at 0 K, unless zero-point motion prevents it. Heat can make such a structure stable, which harmonic phonons can't show.", "The remaining notes are on the crystal's structure and ground state.", "The magnetic order is undecided, since the lowest states are too close to rank with confidence.", "The gap depends on the order: in r²SCAN+U and on the same k-points, another state, with opposed spins and no net moment, has a gap that is 0.12 eV wider."]}, "run_times": {"this_property": ["Our DFT code, r²SCAN+U single point (20 atoms, 6×6×6 k-mesh, spin-polarised): 26 s on 4 vCPUs (AMD EPYC).", "Our DFT code, r²SCAN+U single point, 29 runs (spin-polarised): from 91 s (20 atoms, 6×6×6 k-mesh) to 11 min (40 atoms, 108 k-points) on 16 vCPUs, summing to 2.1 h.", "Our DFT code, PBEsol+U single point, 5 runs (20 atoms, spin-polarised): from 6 s (3×3×3 k-mesh, light settings) to 23 s (6×6×6 k-mesh) on 4 vCPUs (AMD EPYC), summing to 54 s.", "Our DFT code, PBEsol+U search for the lowest filling of the orbitals, 2 runs (20 atoms, 3×3×3 k-mesh, spin-polarised, light settings): 8 to 68 s each on 4 vCPUs (AMD EPYC).", "Our DFT code, PBEsol+U relaxation (20 atoms, 4×4×4 k-mesh, spin-polarised, 5 steps): 18 s on 4 vCPUs (AMD EPYC).", "Our DFT code, PBEsol+U single point with band energies, 2 runs (20 atoms, 6×6×6 k-mesh, spin-polarised): 17 s (bands at 4 k-points) and 24 s (bands at 23 k-points) on 4 vCPUs (AMD EPYC).", "Our DFT code, PBEsol+U DFPT permittivity and Born charges with their ground state (20 atoms, 5×5×5 k-mesh, 8×8×8 k-mesh for the field's response in a reduced basis, spin-polarised): 2.1 min on 16 vCPUs (AMD EPYC).", "phonopy, phonon spectrum and thermal properties from given force constants (20 atoms): 4 s on 4 vCPUs (AMD EPYC).", "phonopy, phonon density of states from given force constants (20 atoms): 3 s on 4 vCPUs (AMD EPYC).", "Together these used 34 vCPU-hours."]}}